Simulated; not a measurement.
{"formula": "C11H10Br2N4", "space_group": "C2/c", "property": "band gap", "method": {"name": "HSE06, without phonons or spin–orbit coupling, but for the values that name the coupling", "program": "dft", "known_error": ""}, "notes": ["Coordinates of k are in the reciprocal axes of the conventional cell."], "values": {"band_gap_eV": 3.81, "gap_type": "direct", "valence_top_at": "zone-boundary point k = (0.5, 0.5, 0)", "conduction_bottom_at": "zone-boundary point k = (0.5, 0.5, 0)", "least_direct_gap_eV": 3.81, "band_gap_with_spin_orbit_eV": 3.81}, "structure": {"cell": {"a": 26.564, "b": 3.938, "c": 11.923, "beta": 106.47}, "sites": [["C", "4e", 0, 0.2366, 0.25], ["C", "8f", 0.059, 0.0973, 0.9092], ["C", "8f", 0.0994, 0.1286, 0.8543], ["C", "8f", 0.1109, 0.3536, 0.0763], ["C", "8f", 0.1466, 0.2736, 0.9153], ["C", "8f", 0.1524, 0.3889, 0.0286], ["H", "8f", 0.0128, 0.0867, 0.0916], ["H", "8f", 0.033, 0.4015, 0.249], ["H", "8f", 0.0935, 0.0405, 0.7654], ["H", "8f", 0.1145, 0.4425, 0.1646], ["H", "8f", 0.1785, 0.2967, 0.8758], ["N", "8f", 0.0114, 0.0411, 0.3564], ["N", "8f", 0.0655, 0.2109, 0.019], ["Br", "8f", 0.2153, 0.4128, 0.621]], "relaxed_in": "r²SCAN+rVV10", "starting_structure": "a measured one from the Crystallography Open Database"}, "ground_state": {"method": "r²SCAN+rVV10", "program": "dft", "energy_above_hull_meV_per_atom": 301, "band_gap_eV": 2.99, "magnetic_order": "none"}, "notes_on_the_results": {"notes": ["Spin–orbit coupling doesn't change the gap in r²SCAN on this structure, and so is taken not to change HSE06's."]}, "run_times": {"this_property": ["HSE06 single point with band energies (54 atoms, 20 k-points, bands at 3 k-points): 32 s on 32 vCPUs (AMD EPYC).", "r²SCAN single point, 2 runs (54 atoms): 8 s (20 k-points) and 33 s (80 k-points) on 16 vCPUs.", "r²SCAN single point with band energies, 2 runs (54 atoms, 20 k-points): 10 s (bands at 15 k-points) and 19 s (bands at 62 k-points) on 16 vCPUs (AMD EPYC).", "r²SCAN+SOC single point with band energies (54 atoms, 20 k-points, with a search for the band edges over many further k-points): 24 s on 16 vCPUs (AMD EPYC).", "Together these used 42 vCPU-minutes.", "Of these, the runs added for a study of the band edges with spin–orbit coupling (methods run: r²SCAN, r²SCAN+SOC) used 25 vCPU-minutes.", "A calculation may also rest on runs that weren't added for it."]}}